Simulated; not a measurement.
{"formula": "Ca3Cr2Si3O12", "space_group": "Ia-3d", "property": "the elastic constants, and the bulk, shear and Young's moduli", "method": {"name": "small strains, starting from the crystal as relaxed in revTPSS", "program": "VASP 6.6.1", "run_in": "revTPSS", "as_run": ["VASP strained the relaxed crystal, in revTPSS."], "in_general": "The cell is strained slightly along each independent direction, its atoms are relaxed, and the elastic constants are read from the stresses, in the ground state's own method and magnetic order. The moduli are Hill's means for a dense polycrystal at 0 K. They say how a perfect crystal gives at first, and nothing of when it yields or breaks. Our DFT code, VASP or ABINIT gives the forces and stresses, and our own scripts fit the constants to them. Outside our DFT code they also relax the atoms, and they correct VASP's stress for its cutoff."}, "notes": ["VASP strained the relaxed crystal, in revTPSS."], "structure": {"cell": {"a": 12.035}, "sites": [["Ca", "24c", 0.125, 0, 0.25], ["Cr", "16a", 0, 0, 0], ["Si", "24d", 0.375, 0, 0.25], ["O", "96h", 0.0389, 0.0482, 0.6542]], "relaxed_in": "revTPSS", "starting_structure": "a measured one from the Crystallography Open Database"}, "values": {"bulk_modulus_in_GPa": 152, "shear_modulus_in_GPa": 88, "Young's_modulus_in_GPa": 222}, "notes_on_the_results": {"notes": ["Elastic constants in GPa (atoms relaxed under strains of about 1%): C₁₁ = 291, C₁₂ = 83.4, C₄₄ = 79.0.", "A polycrystal, by Hill's mean: bulk modulus 152 GPa, shear modulus 88.1 GPa, Young's modulus 222 GPa, Poisson's ratio 0.26."]}, "run_times": {"this_calculation": ["The learned potential PET-OMat, finite-difference Hessian to precondition DFT's relaxation, 3 runs (80 atoms): 12 to 24 s each on 4 vCPUs (AMD EPYC), summing to 59 s.", "VASP, revTPSS relaxation in a fixed cell for the elastic constants, 3 runs (80 atoms, 3×3×3 k-mesh, spin-polarised): from 44 min (2 steps) to 7.0 h (9 steps) on 32 vCPUs (AMD EPYC), summing to 9.3 h.", "Together these used 299 vCPU-hours."]}}